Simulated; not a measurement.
{"defect": "a vacancy of O", "place": "1.0 Å into the amorphous SiO₂ from interface 3, the second interface of SiO₂ with HfO₂", "stack": "HfO₂/SiO₂ on Si(001) (model 2)", "series": ["the O vacancy in a stack of HfO₂/SiO₂ on Si(001) (model 2), by its depth at interface 3, the second interface of SiO₂ with HfO₂"], "model": "The clean cell has 289 atoms and is 10.9 × 10.9 Å in the plane. It repeats 16 Å of Si, 6 Å of amorphous SiO₂, 11 Å of amorphous HfO₂ and 6 Å of amorphous SiO₂, with no vacuum. The cell is a periodic stack of 16 Å of Si(001), at its own r²SCAN lattice in the plane, and 11 Å of amorphous HfO₂, of about 9.3 g/cm³, with 6 Å of amorphous SiO₂ between them on each side. The channel's two faces have 24 Si–O and 4 Si–H bonds, and 2 Si–Si between their own atoms. The film has just enough oxygen to close every shell. The learned potentials NEP89 and PET-MAD melted the film and cooled it over about 160 ps, with restraints that kept the faces' chosen bonds, the layers and a small dipole, and kept it from crystallising. It was chosen from several such quenches for a clean gap and a weak field in the channel, in r²SCAN. r²SCAN made and undid 48 defects in it, to let it settle, and relaxed its atoms and its period. A real interface has many local structures, and this is only one model. The disorder of so small a cell leaves a built-in field of about 0.6 V/nm in the film, in HSE06, which shifts its levels with depth.", "method": "Plane-wave PAW DFT in our DFT code, with waves that fade out about a cutoff of 510 eV and end at 561, the one k-point (¼, ¼, ¼) and 0.01 eV of Gaussian smearing. The meta-GGA r²SCAN and the screened hybrid HSE06 each relaxed all the atoms, at a fixed lattice. The learned potential PET-MAD, which knows no charge, relaxed 48 starts near this site and proposed 14 forms. Rough neutral single points, and then the relaxed states' orbitals, suggested which charges could be stable with the Fermi level between about -1.6 and 2.7 eV on HSE06's scale below. No charge past ±4 was tried, nor past ±2 in a cell that differs from the clean one only by an O atom or an added H. r²SCAN relaxed the likeliest forms, and some that were built by rule, with the charge +2, +1 or 0. In each charge that it held, it also relaxed any new form among the lowest two that another learned potential found from those forms and 32 or more distortions. That search had two rounds, whose starts and forms are counted together, repeats included. The second had more and other distortions, and handed up to twice as many forms to r²SCAN. HSE06 relaxed the lowest of them and further starts, with the charge +2, +1 or 0. Each charge's lowest state was then solved again, in every functional, with a free spin and a search for lower electronic states. A charge counts only if it stays at the defect. Its periodic images are removed by this study's own solution of Komsa and Pasquarello's model, with a Gaussian charge and a fitted dipole between layers of calculated permittivity, lined up at the far atoms. As a check, HSE06 relaxed each state again in a cell of twice the area, without that search. A layer's band edges are calculated apart, in the same functional on a k-mesh, and lined up by the potential at its inner atoms. They are the bulk material's, and lack a thin layer's confinement, though a monolayer's are those of the lone sheet. A crystal's have r²SCAN's shift from spin–orbit coupling, which nothing else has, and a glass's lie in the tails of its bands. No energy has vibrations or temperature.", "known_errors": "Against 10 measured levels of dangling bonds at Si and SiC under SiO₂, HSE06 was 0.58 eV off on average (28% of the gap). That failed our check, as it did no better between like cases than predicting no change. On Si its +1/0 levels were on average 0.31 eV too low (28%), and its 0/−1 levels 0.13 eV too high (12%). On SiC those of a C adatom over a second-layer C, which may not be the measured centre, were 2.01 eV too high (62%). Against 46 measured levels of main-group defects in bulk crystals, placed in the middle of such stacks' channels, HSE06 gave a value for 43, and was 0.13 eV off on average (7% of the gap). That missed our marks, but beat predicting no change between like cases. Against 24 measured levels of transition metals placed likewise, HSE06 was 0.18 eV off on average (13% of the gap). That passed our check. Against 9 measured levels in insulators, which are less surely assigned, HSE06 gave a value for 7, and was 0.54 eV off on average (8% of the insulator's calculated gap), mostly too low. That missed our marks, but beat predicting no change between like cases. Against 36 measured valence offsets at insulators, HSE06 was 0.73 eV off on average (36% of their size), mostly too low. That missed our marks, but beat predicting no change between like cases. HSE06's isotropic hyperfine couplings were a median of 22% from 9 measured ones. That missed our marks, but beat predicting no change between like cases. This stack's HSE06 barrier for holes from Si into amorphous SiO₂, as a mean over its interfaces, is 0.63 eV (14%) under the median of 4 laboratories' measurements. This stack's HSE06 barrier for holes from amorphous HfO₂ into amorphous SiO₂, as a mean over its interfaces, is 0.32 eV (32%) under the median of 2 laboratories' measurements. This stack's HSE06 barrier for electrons from the valence edge of Si into amorphous SiO₂, as a mean over its interfaces, is 0.60 eV (14%) under the median of 2 laboratories' measurements. A 4×4 k-mesh moved r²SCAN's formation energies of seven defects by up to 0.03 eV (about 1%) in a stack on Si that is 12 Å wide, and a Si vacancy's by 0.18 eV (about 5%) in one of 11 Å. The search for forms had one round unless the method says two, and it can miss a lower one, above all in a glass. After one round, a harder search put some charge over 0.1 eV lower in r²SCAN in 18 of 70 random defects, by 0.55 eV on average (19% of those formation energies) and up to 1.3. After two, a third round did so in 8 of 50 others, by 0.47 eV on average (23% of those formation energies) and up to 1.0. A state with fewer than two unpaired electrons had our DFT code's light search for lower electronic states, and its standard one lowered none of 180 such states. In 139 defects, VASP's r²SCAN levels on the same structures differed by 0.02 eV on average (0.8% of the first layer's HSE06 gap).", "notes": ["In HSE06's charge +2 the atoms that have moved or rebonded reach nearly or right across the cell, so that form may need its own periodic images. A cell of twice the area gave no check of it.", "The defect may have further levels in its own layer's wider gap, since a charge whose orbital lies in the bands of Si can't be kept on it here.", "At a level outside the gap of Si, one of the two charges would in time give its carrier to those bands. It stays at the defect here, since this thin cell's gap is wider or its own atoms hold it."], "conventions": "Edges, levels and orbitals count from each functional's own valence edge of Si, where that layer comes nearest to the defect. A formation energy has the Fermi level there, and exchanges atoms with O₂ molecules. Atoms keep their numbers in the clean stack. The near atoms' places count from the defect's centre, with z across the layers. Each is at its periodic image nearest that, so a bond may cross the cell's edge. An IAO charge is an atom's charge in our DFT code's intrinsic atomic orbitals. A distortion includes any shift of whole layers against each other, which so small a cell can exaggerate.", "the_site_in_the_clean_stack_in_HSE06": {"atoms": [{"atom": "O189", "bonds_angstrom": ["Si 1.615", "Si 1.626"], "bond_angles_degrees": [139.6], "iao_charge": -0.91}], "distances_between_its_neighbours_angstrom": [3.04]}, "band_edges_eV": {"HSE06": {"Si": {"valence": 0.0, "conduction": 1.13}, "amorphous HfO₂": {"valence": -2.75, "conduction": 2.81}, "amorphous SiO₂": {"valence": -3.61, "conduction": 3.87}}, "HISS": {"Si": {"valence": 0.0, "conduction": 1.41}, "amorphous HfO₂": {"valence": -3.12, "conduction": 3.23}, "amorphous SiO₂": {"valence": -4.11, "conduction": 4.43}}, "TASK": {"Si": {"valence": 0.0, "conduction": 1.0}, "amorphous HfO₂": {"valence": -2.51, "conduction": 2.81}, "amorphous SiO₂": {"valence": -3.37, "conduction": 5.13}}, "r²SCAN": {"Si": {"valence": 0.0, "conduction": 0.76}, "amorphous HfO₂": {"valence": -2.27, "conduction": 2.17}, "amorphous SiO₂": {"valence": -3.03, "conduction": 3.33}}, "G₀W₀ from HSE06, in the bulk crystal, on HSE06's scale, with no like correction to the defect's levels": {"known_error": "G₀W₀'s edges aren't shown to be better than the hybrids'. It has no vertex terms or vibrations, its gap of Si is 1.41 eV, or 26% over the 1.12 measured at room temperature, and a start from r²SCAN made seven crystals' gaps 6 to 15% narrower.", "Si": {"valence": -0.55, "conduction": 0.86}}}, "lowest held charges as the Fermi level rises through the gap of Si": {"HSE06": ["0"], "TASK": ["0"], "r²SCAN": ["0"]}, "charge_transition_levels": [{"charges": "+2/+1", "against Si": {"in the gap": ["HSE06", "HISS"], "under the valence edge": ["TASK", "r²SCAN"]}, "in_HSE06": {"both_charges_can_be_the_lowest": false, "mass_weighted_distortion_angstrom_root_u": 26.2, "note": "The two charges differ in their bonds, so the distortion and any relaxation energy include that rebonding, which may have a barrier.", "from the edges of Si, eV": {"under_conduction": 0.8}, "from the edges of amorphous HfO₂, eV": {"over_valence": 3.07, "under_conduction": 2.48}, "from the edges of amorphous SiO₂, eV": {"over_valence": 3.93, "under_conduction": 3.54}}}, {"charges": "+2/0", "eV": {"TASK": -0.6, "r²SCAN": -0.46}, "against Si": {"under the valence edge": ["HSE06", "HISS", "TASK", "r²SCAN"]}, "in_HSE06": {"both_charges_can_be_the_lowest": true, "mass_weighted_distortion_angstrom_root_u": 33.8, "note": "The two charges differ in their bonds, so the distortion and any relaxation energy include that rebonding, which may have a barrier.", "from the edges of Si, eV": {"under_conduction": 1.28}, "from the edges of amorphous HfO₂, eV": {"over_valence": 2.59, "under_conduction": 2.96}, "from the edges of amorphous SiO₂, eV": {"over_valence": 3.45, "under_conduction": 4.02}}}, {"charges": "+1/0", "eV": {"HSE06": -0.63, "HISS": -0.43, "TASK": -1.13, "r²SCAN": -0.87}, "against Si": {"under the valence edge": ["HSE06", "HISS", "TASK", "r²SCAN"]}, "in_HSE06": {"both_charges_can_be_the_lowest": false, "mass_weighted_distortion_angstrom_root_u": 24.8, "note": "The two charges differ in their bonds, so the distortion and any relaxation energy include that rebonding, which may have a barrier.", "from the edges of Si, eV": {"over_valence": -0.63, "under_conduction": 1.76}, "from the edges of amorphous HfO₂, eV": {"over_valence": 2.11, "under_conduction": 3.44}, "from the edges of amorphous SiO₂, eV": {"over_valence": 2.97, "under_conduction": 4.5}, "eV in a cell of twice the area": -0.7}}], "charge_states": [{"charge": "+2", "formation_energy_eV": {"HSE06": 5.97, "HISS": 6.11, "r²SCAN": 6.75}, "in_HSE06": {"net_spin_moment_mu_B": 0, "atoms": [{"atom": "Si281", "bonds_angstrom": {"O168": 1.596, "O232": 1.596, "O166": 1.612, "O187": 1.711}, "bond_angles_degrees": [98.9, 102.3, 108.5, 113.0, 115.2, 119.5], "iao_charge": 1.79, "iao_charge_in_the_clean_stack": 1.81}, {"atom": "Si130", "bonds_angstrom": {"O282": 1.564, "O236": 1.599, "O167": 1.64, "O262": 1.875}, "bond_angles_degrees": [85.3, 94.8, 98.8, 111.1, 121.4, 126.6], "iao_charge": 1.76, "iao_charge_in_the_clean_stack": 1.79}, {"atom": "Hf148", "bonds_angstrom": {"O128": 1.952, "O230": 1.97, "O175": 2.022, "O143": 2.143, "O251": 2.187, "O219": 2.342}, "iao_charge": 1.57, "iao_charge_in_the_clean_stack": 1.58}, {"atom": "O278", "bonds_angstrom": {"Hf231": 1.895, "Hf190": 2.048}, "bond_angles_degrees": [111.7], "iao_charge": -0.71, "iao_charge_in_the_clean_stack": -0.74}, {"atom": "Hf150", "bonds_angstrom": {"O274": 1.992, "O234": 2.036, "O224": 2.039, "O154": 2.145, "O265": 2.149, "O289": 2.351}, "iao_charge": 1.6, "iao_charge_in_the_clean_stack": 1.61}, {"atom": "O207", "bonds_angstrom": {"Hf213": 1.957, "Hf158": 2.202, "Hf267": 2.218}, "bond_angles_degrees": [87.1, 102.3, 155.8], "iao_charge": -0.77}, {"atom": "O156", "bonds_angstrom": {"Hf125": 1.956, "Hf267": 1.963}, "bond_angles_degrees": [136.3], "iao_charge": -0.74, "iao_charge_in_the_clean_stack": -0.77}, {"atom": "Hf161", "bonds_angstrom": {"O137": 2.02, "O208": 2.022, "O135": 2.104, "O164": 2.105, "O289": 2.162, "O186": 2.288}, "iao_charge": 1.56, "iao_charge_in_the_clean_stack": 1.58}], "distances_across_the_defect_angstrom": {"Si281–Si130": 5.8}, "new_bonds_angstrom": {"Si130–O262": 1.88, "Hf150–O289": 2.35, "O173–Hf231": 2.48, "Hf183–O236": 2.35, "O187–Si281": 1.71, "Hf252–O285": 2.12}, "broken_bonds_angstrom": {"Hf148–O278": 3.13, "Hf150–O207": 3.27, "O156–Hf161": 2.87, "O248–Hf252": 3.39, "Hf267–O285": 3.54}, "largest_move_of_a_host_atom_angstrom": {"within 5 Å": 1.88, "beyond": 0.79}, "near_atoms_angstrom": {"O282": [-1.59, 0.47, -1.29], "Si130": [-1.77, 1.77, -0.44], "O232": [2.38, -1.65, 0.61], "O166": [0.55, -2.73, -1.02], "O167": [-2.07, 1.85, 1.17], "O248": [1.19, 2.31, -1.91], "O157": [2.49, 0.51, 2.01], "Si281": [2.12, -2.52, -0.7], "Si222": [3.28, -0.3], "O261": [3.49, -0.63], "O236": [-1.42, 3.21, -1.03], "O168": [2.56, -1.84, -2.07], "Si203": [-0.54, -3.83, -0.51], "O262": [-3.63, 1.83, -0.63], "Hf213": [-3.35, 0.32, -2.42], "O204": [0.1, -4.27, 0.89], "Hf198": [0.72, 4.1, -1.35], "Si286": [-3.65, 2.24, 0.99], "Hf252": [3.56, -0.01, -2.61], "O207": [-2.61, 0.13, -4.23], "O187": [3.11, -3.89, -0.43], "Hf158": [-2.37, -2.05, -4.41], "Hf267": [-5.81], "O208": [1.57, -2.25, -6.02], "O234": [-4.31, -2.17, -5.06], "O274": [-2.52, -6.5], "O156": [0.27, 0.08, -7.23], "O137": [2.84, 0.45, -7.03], "O224": [-5.23, 0.76, -5.8], "Hf150": [-4.5, -0.93, -6.67], "Hf161": [2.64, -1.49, -7.56], "O289": [4.41, -2.21, -6.55], "Hf125": [1.29, 1.24, -8.43], "O135": [1.02, -2.43, -8.51], "O143": [2.94, 2.62, -8.34], "O154": [-4.46, -2.29, -8.32], "O186": [2.66, -0.17, -9.43], "O265": [5.42, 0.05, -8.32], "O164": [3.84, -2.5, -8.96], "O219": [3.94, 5.22, -7.81], "O251": [5.44, 3.12, -8.53], "O175": [2.03, 4.8, -9.42], "Hf148": [3.84, 3.95, -9.77], "O128": [3.65, 3.13, -11.53], "O278": [3.88, -4.24, -11.35], "O230": [5.43, 4.89, -10.44], "Hf231": [3.01, -3.04, -12.52], "Hf190": [-5.13, -4.71, -12.0]}}, "higher_forms_without_the_electronic_search": {"r²SCAN": [{"eV_higher": 0.25, "net_spin_moment_mu_B": 0, "new_bonds_angstrom": {"Si130–O248": 1.69, "Hf161–O186": 2.3, "O173–Hf231": 2.45, "Hf183–O236": 2.19}, "broken_bonds_angstrom": {"Hf148–O278": 3.15, "Hf150–O207": 3.04, "O156–Hf161": 2.89, "Hf172–O207": 3.03, "O248–Hf252": 3.85}}, {"eV_higher": 0.69, "net_spin_moment_mu_B": 0, "new_bonds_angstrom": {"Si130–O262": 1.89, "Hf161–O186": 2.4, "O173–Hf231": 2.51, "Hf183–O236": 2.83, "O187–Si281": 1.73}, "broken_bonds_angstrom": {"Hf148–O278": 3.04, "Hf150–O207": 3.17, "O248–Hf252": 3.23}}, {"eV_higher": 1.25, "net_spin_moment_mu_B": 0, "new_bonds_angstrom": {"Si130–O262": 1.86, "Hf161–O186": 2.33, "O173–Hf231": 2.48, "Hf183–O236": 2.41}, "broken_bonds_angstrom": {"Hf148–O278": 3.09, "Hf150–O207": 2.97, "Hf172–O207": 2.98, "O248–Hf252": 3.29}}]}}, {"charge": "+1", "formation_energy_eV": {"HSE06": 6.3, "HISS": 6.52, "r²SCAN": 6.69}, "in_HSE06": {"net_spin_moment_mu_B": 1, "atoms": [{"atom": "Si281", "bonds_angstrom": {"O166": 1.62, "O232": 1.637, "O168": 1.656}, "bond_angles_degrees": [99.2, 109.9, 113.6], "iao_charge": 1.38, "iao_charge_in_the_clean_stack": 1.81}, {"atom": "Si130", "bonds_angstrom": {"O282": 1.588, "O236": 1.65, "O167": 1.682, "O248": 1.696}, "bond_angles_degrees": [94.0, 97.7, 105.3, 107.9, 120.0, 132.6], "iao_charge": 1.71, "iao_charge_in_the_clean_stack": 1.79}, {"atom": "Hf148", "bonds_angstrom": {"O128": 1.957, "O230": 1.97, "O175": 2.018, "O143": 2.129, "O251": 2.173, "O219": 2.367}, "iao_charge": 1.57, "iao_charge_in_the_clean_stack": 1.58}, {"atom": "O278", "bonds_angstrom": {"Hf231": 1.889, "Hf190": 2.054}, "bond_angles_degrees": [111.2], "iao_charge": -0.71, "iao_charge_in_the_clean_stack": -0.74}, {"atom": "Hf150", "bonds_angstrom": {"O274": 1.939, "O234": 1.997, "O224": 2.042, "O154": 2.17, "O265": 2.176}, "iao_charge": 1.6, "iao_charge_in_the_clean_stack": 1.61}, {"atom": "O207", "bonds_angstrom": {"Hf213": 2.021, "Hf158": 2.142, "Hf267": 2.262}, "bond_angles_degrees": [90.4, 100.7, 138.3], "iao_charge": -0.79}, {"atom": "O248", "bonds_angstrom": {"Si130": 1.696, "Hf198": 2.11, "Hf279": 2.345}, "bond_angles_degrees": [94.6, 98.6, 126.7], "iao_charge_in_the_clean_stack": -0.76}, {"atom": "Hf252", "bonds_angstrom": {"O261": 1.969, "O177": 1.983, "O226": 1.998, "O227": 2.12, "O168": 2.137}, "iao_charge": 1.63, "iao_charge_in_the_clean_stack": 1.65}], "distances_across_the_defect_angstrom": {"Si281–Si130": 3.44}, "new_bonds_angstrom": {"Si130–O248": 1.7, "O173–Hf231": 2.5, "Hf183–O236": 2.17}, "broken_bonds_angstrom": {"Hf148–O278": 3.1, "Hf150–O207": 2.92, "O248–Hf252": 3.8}, "largest_move_of_a_host_atom_angstrom": {"within 5 Å": 1.32, "beyond": 0.67}, "hirshfeld_spins": {"Si281": 0.61}, "hyperfine_couplings_MHz": [{"atom": "Si281", "isotope": "Si-29", "isotropic": -1077.0, "principal_values": [-1189.8, -1021.2, -1020.0]}, {"atom": "O232", "isotope": "O-17", "isotropic": -54.3, "principal_values": [-83.7, -40.2, -38.9]}, {"atom": "O168", "isotope": "O-17", "isotropic": -60.0, "principal_values": [-77.5, -51.6, -50.9]}, {"atom": "O166", "isotope": "O-17", "isotropic": -55.7, "principal_values": [-74.3, -46.8, -46.0]}], "localised_orbitals": [{"eV": -1.2, "spin": "up", "filling": 1.0, "share_on_the_near_atoms": 0.95, "largest_shares": {"Si281": 0.55, "O232": 0.11}}, {"eV": 1.93, "spin": "down", "filling": 0.0, "share_on_the_near_atoms": 0.88, "largest_shares": {"Si281": 0.47, "O232": 0.08}}], "included_correction_for_periodic_images_eV": -0.14, "near_atoms_angstrom": {"Si281": [0.92, -1.01, -0.72], "Si130": [-0.93, 1.87, -1.0], "O167": [-1.52, 1.74, 0.57], "O282": [-1.51, 0.61, -1.77], "O232": [2.09, -1.4, 0.36], "O166": [0.0, -2.26, -1.16], "O168": [1.61, -0.65, -2.18], "O248": [0.61, 2.21, -1.63], "O157": [2.63, 0.52, 2.07], "Si222": [3.28, -0.37, 0.87], "Si203": [-0.62, -3.64, -0.54], "O261": [3.71, -0.52], "Si286": [-3.12, 2.05, 0.71], "O236": [-1.52, 3.38, -1.33], "O204": [0.36, -3.97, 0.7], "Hf213": [-3.4, -2.42], "Hf252": [3.61, 0.04, -2.47], "Hf198": [0.57, 4.31, -1.45], "Hf279": [1.22, 2.22, -3.89], "O226": [3.22, 1.73, -3.45], "O207": [-2.81, -4.33], "O227": [3.36, -1.62, -3.77], "Hf158": [-2.6, -1.98, -4.41], "Hf267": [-0.93, 0.4, -5.57], "O177": [5.45, 0.55, -3.0], "O274": [-2.4, -0.92, -6.5], "O234": [-4.54, -2.0, -5.23], "O224": [-5.31, 0.87, -5.83], "Hf150": [-4.31, -0.67, -6.7], "O143": [2.82, 2.67, -8.35], "O154": [-4.62, -2.2, -8.21], "O265": [5.43, 0.18, -8.34], "O219": [3.79, 5.29, -7.8], "O251": [5.31, 3.19, -8.53], "O175": [1.91, 4.83, -9.44], "Hf148": [3.71, 3.98, -9.77], "O128": [3.54, 3.17, -11.55], "O278": [3.77, -4.22, -11.31], "O230": [5.32, 4.9, -10.46], "Hf231": [2.91, -3.01, -12.49], "Hf190": [-5.22, -4.67, -11.96]}}, "change of HSE06's formation energy in a cell of twice the area, eV": 0.06, "higher_forms_without_the_electronic_search": {"HSE06": [{"eV_higher": 0.13, "net_spin_moment_mu_B": 1, "new_bonds_angstrom": {"Si130–O248": 1.7, "Hf150–O289": 2.41, "O173–Hf231": 2.49, "Hf183–O236": 2.18, "Hf252–O285": 2.18}, "broken_bonds_angstrom": {"Hf148–O278": 3.15, "Hf150–O207": 3.18, "O156–Hf161": 2.94, "O248–Hf252": 3.72, "Hf267–O285": 3.46}}], "r²SCAN": [{"eV_higher": 0.16, "net_spin_moment_mu_B": 1, "new_bonds_angstrom": {"Si130–O248": 1.7, "Hf150–O289": 2.43, "Hf161–O186": 2.31, "O173–Hf231": 2.49, "Hf183–O236": 2.18, "Hf252–O285": 2.18}, "broken_bonds_angstrom": {"Hf148–O278": 3.14, "Hf150–O207": 3.16, "O156–Hf161": 2.92, "Hf172–O207": 3.03, "O248–Hf252": 3.72, "Hf267–O285": 3.46}}, {"eV_higher": 0.4, "net_spin_moment_mu_B": 1, "new_bonds_angstrom": {"Si130–O248": 1.7, "Hf161–O186": 2.36, "O173–Hf231": 2.5, "Hf183–O236": 2.18}, "broken_bonds_angstrom": {"Hf148–O278": 3.1, "Hf150–O207": 2.9, "Hf172–O207": 3.02, "O248–Hf252": 3.78}}, {"eV_higher": 1.09, "net_spin_moment_mu_B": 1, "new_bonds_angstrom": {"Si130–O262": 1.87, "Hf161–O186": 2.64, "O173–Hf231": 2.58, "Hf183–O236": 2.38}, "broken_bonds_angstrom": {"Hf148–O278": 2.92, "Hf172–O207": 2.93, "O248–Hf252": 3.17}}]}}, {"charge": "0", "formation_energy_eV": {"HSE06": 5.67, "HISS": 6.09, "r²SCAN": 5.82}, "in_HSE06": {"net_spin_moment_mu_B": 0, "atoms": [{"atom": "Si281", "bonds_angstrom": {"O232": 1.638, "O166": 1.65, "O168": 1.652, "Si130": 2.476}, "bond_angles_degrees": [95.6, 102.0, 106.7, 110.6, 113.9, 123.3], "iao_charge": 1.36, "iao_charge_in_the_clean_stack": 1.81}, {"atom": "Si130", "bonds_angstrom": {"O282": 1.607, "O236": 1.615, "O167": 1.683, "Si281": 2.476}, "bond_angles_degrees": [93.9, 102.4, 106.0, 109.0, 120.3, 123.4], "iao_charge": 1.36, "iao_charge_in_the_clean_stack": 1.79}], "distances_across_the_defect_angstrom": {"Si281–Si130": 2.48}, "new_bonds_angstrom": {"Si130–Si281": 2.48}, "largest_move_of_a_host_atom_angstrom": {"within 5 Å": 0.39, "beyond": 0.13}, "localised_orbitals": [{"eV": -2.57, "spin": "both", "filling": 1.0, "share_on_the_near_atoms": 0.91, "largest_shares": {"Si281": 0.22, "Si130": 0.2, "O282": 0.14, "O236": 0.1}}], "included_correction_for_periodic_images_eV": 0.0, "near_atoms_angstrom": {"Si281": [0.64, -0.93, -0.67], "Si130": [-0.95, -0.54], "O232": [1.81, -1.2, 0.44], "O167": [-1.99, 1.21, 0.76], "O282": [-1.87, 0.4, -1.74], "O168": [1.41, -0.64, -2.1], "O166": [-0.04, -2.36, -1.15], "O236": [-0.47, 2.46, -0.9], "Si222": [3.15, -0.32, 0.83], "O157": [2.63, 0.59, 2.08], "O248": [1.78, 2.11, -2.28], "O261": [3.55, 0.43, -0.54], "Si203": [-0.54, -3.83, -0.6], "Si286": [-3.46, 1.86, 0.67], "Hf252": [3.23, -2.51], "O204": [-4.07, 0.67], "Hf198": [0.86, 3.85, -1.46]}}, "change of HSE06's formation energy in a cell of twice the area, eV": -0.01, "higher_forms_without_the_electronic_search": {"r²SCAN": [{"net_spin_moment_mu_B": 0, "new_bonds_angstrom": {"Si130–O248": 1.94, "Si130–Si281": 2.56, "O173–Hf231": 2.66, "Hf183–O236": 2.34}, "broken_bonds_angstrom": {"Hf148–O278": 2.9, "Hf172–O207": 2.98, "O248–Hf252": 3.52}}, {"eV_higher": 1.98, "net_spin_moment_mu_B": 0, "new_bonds_angstrom": {"Si130–O248": 1.69, "Hf183–O236": 2.17}, "broken_bonds_angstrom": {"Hf172–O207": 2.96, "O248–Hf252": 3.71}}]}}], "to_add_to_HSE06's_formation_energies_eV": {"with O from amorphous SiO₂ that is in equilibrium with the element Si": -4.29}, "agreement_of_the_functionals": {"formation_energies_of_one_sign": "3 of 3"}, "run_times": ["r²SCAN relaxation in our DFT code, 2 runs (288 to 289 atoms): 183 to 866 s each on 16 vCPUs (AMD EPYC, AMD EPYC 9755).", "search of the defect's forms with the learned potential PET-MAD, 2 runs (288 atoms): 314 to 652 s each on 16 vCPUs (AMD EPYC).", "r²SCAN single point with a search for lower states in our DFT code (289 atoms): 187 s on 32 vCPUs (AMD EPYC).", "r²SCAN rough single points on the proposed forms in our DFT code, 2 runs (288 atoms): 234 to 286 s each on 16 vCPUs (AMD EPYC 9755, Intel Xeon 6975P-C).", "r²SCAN relaxation in our DFT code, 21 runs (288 to 289 atoms): 15 to 48 s each on one H100.", "relaxations with a learned potential, and not DFT, 6 runs (288 atoms): 9 to 16 s each on one shared H100.", "r²SCAN single point with a search for lower states in our DFT code, 4 runs (288 atoms): 20 to 28 s each on one H100.", "HSE06 relaxation in our DFT code (289 atoms): 627 s on 32 vCPUs (AMD EPYC).", "HSE06 single point with a search for lower states in our DFT code (289 atoms): 73 s on one H200.", "HSE06 relaxation in our DFT code, 7 runs (288 to 577 atoms): 28 to 204 s each on one H100.", "HSE06 single point with a search for lower states in our DFT code, 3 runs (288 atoms): 75 to 89 s each on one H100.", "HISS single point with a search for lower states in our DFT code, 3 runs (288 atoms): 82 to 95 s each on one H100.", "HISS single point with a search for lower states in our DFT code (289 atoms): 122 s on one H200.", "TASK single point with a search for lower states in our DFT code, 3 runs (288 atoms): 20 to 22 s each on one H100.", "TASK single point with a search for lower states in our DFT code (289 atoms): 224 s on 32 vCPUs (AMD EPYC).", "HSE06 relaxation in our DFT code (578 atoms): 91 s on one H200."]}